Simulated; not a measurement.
{"title": "A matched pair for the selective deposition of HfO₂: Hf(OtBu)₄, with no inhibitor, on NH-covered TiN and on HfO₂", "precursor": "Hf(OtBu)₄ [tetrakis(tert-butoxo)hafnium]", "series": ["Selective deposition: Hf(OtBu)₄ [tetrakis(tert-butoxo)hafnium], with no inhibitor, on two surfaces. The first is each member in turn, and the second is amorphous HfO₂ with 6.7 OH per nm²"], "method": "Plane-wave PAW DFT, on periodic slabs. Learned potentials quenched any glass and proposed the poses and paths, and r²SCAN+rVV10 refined the lowest, so it gives the structures, bond lengths and charges. The other functionals' energies are single points on those structures, with hybrids only where the slab has a gap. A lower pose or path may exist, and only a few sorts of first reaction were searched.", "known_errors": "Such calculations failed our test of whether they predict a measured selectivity. A kinetic rule, which we fixed beforehand, turned their energies into a call of growth on one surface, on the other, or with no selectivity. It was right for 22 of 50 published cases (44%), where always saying “no selectivity” is right for 25. Of the 25 selective cases it got 6 and had 3 backwards, and it called 9 of the other 25 selective. Where all the functionals agreed it was right for 19 of 38. On 24 further cases it got 11, as does that same guess. This tests the slabs, the energies and that rule together, and says nothing of any one energy's accuracy. The simpler comparisons of rates that are given here weren't tested themselves, and neither they nor the methods' agreement should be read as a forecast of whether or where a film grows. Each surface is one small, ideal patch, which is taken to stay as it is. A rate is that of the most reactive site that was found, however scarce, so a face with few such sites can seem as reactive as one with many. Steps, grain boundaries, dirt, later reactions, the precursor's decomposition in the gas and the growth of nuclei are left out, so a ratio of first steps' rates isn't a film's selectivity. This method's transition states missed our check against measurements: r²SCAN+rVV10 put 18 of 19, mostly of small molecules on silicon and metals, lower against the gas than experiments do, and was off by 0.38 eV on average (76% of their mean size, or 3.7 decades in a rate at 250 °C), and rev-vdW-DF2 by 0.30 eV (59%). A second check judged r²SCAN+rVV10's mean errors by pass marks that we fixed beforehand. Its measurements are mostly of small molecules, and its desorptions mostly of weakly bound ones, near 200 K. The 55 free-energy barriers to desorption from metals were 22% off, mostly too high, which passes, but is no better than guessing one value for all (rev-vdW-DF2 was 30% off, mostly too low, and misses). Without Au and Ag r²SCAN+rVV10's error is 32%, which would miss. The 31 on bare oxides and graphite were 18% off, which passes (rev-vdW-DF2 was 29% off, and misses). The 20 prefactors of desorption were 1.5 decades off, mostly too high, which only just passes, but is no better than guessing one value for all. The 16 free-energy barriers to a first reaction on metals were 26% off, mostly too low, which misses (rev-vdW-DF2 was 26% off, mostly too low, and misses). The 14 free-energy barriers to a layer's decomposition on metals were 51% off, mostly too high, which misses, and is no better than guessing one value for all (rev-vdW-DF2 was 50% off, and misses). The worst was four times too high, in a perfect layer that left its fragments no free site, and 3 more layers gave no value. The 10 chances that a precursor reacts at a collision were 4.2 decades off, too high in 8, which misses, and is no better than guessing one value for all (rev-vdW-DF2 was 4.0 decades off, too high in 8, and misses). About half of those references are our estimates from the dose that saturates a face, whereas the calculation is for its best site. The 12 chances that H₂ or CH₄ reacts at a collision with a metal were 1.6 decades off, too high in 12, which passes (rev-vdW-DF2 was 1.0 decades off, too high in 10, and passes). The 43 full layers' densities were 27% off, which misses. On metals the outcome was right for 42 of 43 molecules that react on heating, and 18 of 27 that leave whole, which misses. Another 5 of its slowest cases hadn't ended. No rate was checked for a precursor of Mo, Ru or Hf, on a native oxide, or for any precursor on a layer.", "definitions": "Energies are electronic ones, in eV, with no zero-point term. A binding energy, a top and a reaction energy count from the surface and the molecule apart, and are negative where they lie lower. A reaction's top is its highest saddle, or what stands in for one, and its products may lie higher still. Its barrier is that top above the whole molecule's bound state, as it's given. No barrier was searched between that state and the gas or a path's start, so the desorption barrier is taken as the binding's size. A reaction's values are those of the site where its path was followed, and its product may lie lower at another. A table of the fastest reaction's rates takes each method's own fastest at each temperature. A star marks what is bound to the surface, and ·H a molecule or ligand that has taken up a hydrogen.", "rates": {"about": "Rates are by transition-state theory, from each named method's energies on r²SCAN+rVV10's structures, with a value for each temperature. The spread is the range of the methods' logarithms. rev-vdW-DF2 and optB88-vdW are close kin, so their agreement shows little. Gases are ideal, with their translation, rigid rotation, symmetry number and spin. Calculated vibrations are r²SCAN+rVV10's harmonic ones, of the whole molecule and of the surface's light atoms that it engages. A small imaginary one counts as real, and any under 50 cm⁻¹ is raised to that. Estimated vibrations come from a rule of ours, which turns a gas's rigid motions into soft vibrations and is fitted to calculated ones, so their prefactors are only typical ones. On 919 calculated states, most of them outside that fit, it misses the free energy's thermal part by 12% on average (about 13-fold in a rate at 280 °C), and by far more with bulky ligands, so it's shifted to match a like calculated state where there is one. Every site is taken to cover 0.2 nm², to match the calculated one, to ignore its neighbours and to trap each molecule that strikes it while it's empty. Desorption follows from that by detailed balance. “At once” marks a constant over kT/h, about 10¹³ s⁻¹, where this theory fails and no spread is given. A reaction's rate is how fast an unreacted site is converted for good, if that were its only reaction. A product can fall back until its by-product leaves, or until a further step uses it up, which is assumed to take a second. Only the time that a site spends unreacted is counted, so a rate can exceed that step's. The rate includes the wait for a molecule, so it can't exceed the collisions, and methods that all reach that limit may still differ on the barrier. Tunnelling, other conformers and a weakly bound molecule's free gliding are left out, so the spread isn't the whole error. These are single steps on an ideal face, and not rates of growth.", "celsius": [150, 250, 350], "pressures_Pa": {"precursor": 10}}, "surfaces": {"NH-covered TiN": {"is": "TiN(111), with a full layer of NH in the places of the next N", "note": "The full, ordered layer is an idealised ending.", "work_function_eV": {"r²SCAN+rVV10": 2.49}}, "HfO₂": {"is": "amorphous HfO₂ with 6.7 OH per nm²", "note": "This is one patch of 1.2 nm² of one glass, whose sites differ from each other and from other patches'.", "slab's_band_edges_from_the_vacuum_eV": {"r²SCAN+rVV10": {"highest_filled": -5.68, "lowest_empty": -1.39}, "HSE06-D3(BJ)": {"highest_filled": -6.37, "lowest_empty": -1.07}}}}, "precursor_on_the_clean_surfaces": {"NH-covered TiN": {"cell": "1.47 nm², 190 atoms before the gas, 3×3 k-points and 540 eV", "whole_molecule": {"held_by": "no bond or hydrogen bond, going by distances", "shortest_distances_Å": {"its H to the face's H": 2.01}, "bader_charge_of_the_bound_molecule_e": -0.01, "binding_energy_eV": {"r²SCAN+rVV10": -1.06, "rev-vdW-DF2": -0.87, "optB88-vdW": -1.28, "spread": "0.41 eV (39%)"}, "vibrations": "calculated", "desorption": {"log10_prefactor_per_second_at_250_C": 19.9, "log10_rate_constant_per_second": {"r²SCAN+rVV10": [8.4, 10.6, 12.1], "rev-vdW-DF2": [10.7, 12.5, "at once"], "optB88-vdW": [5.8, 8.5, 10.3], "spread": [4.9, 4.0, null]}}}, "fastest_reaction_by_r²SCAN+rVV10_at_250_C": {"equation": "N–H* + Hf(OtBu)₄ → N–Hf(OtBu)₃* + tBuOH", "doubts": ["Some of these results are doubtful; see the notes after them."], "sort": "exchange of its OtBu with the face's N–H", "lengths_at_its_top_Å": {"N–H, parting": 1.02, "H–O, forming": 2.03, "Hf–N, forming": 3.07}, "barrier_eV": {"r²SCAN+rVV10": 0.81, "rev-vdW-DF2": 0.92, "optB88-vdW": 0.83, "spread": "0.11 eV (14%)"}, "top_eV": {"r²SCAN+rVV10": -0.25, "rev-vdW-DF2": 0.05, "optB88-vdW": -0.45, "spread": "0.50 eV (200%)"}, "reaction_energy_with_the_by_product_in_the_gas_eV": {"r²SCAN+rVV10": -0.7, "rev-vdW-DF2": -0.37, "optB88-vdW": -0.67, "spread": "0.33 eV (47%)"}, "the_same_with_the_product_settled_to_a_lower_form_which_the_rates_do_not_use_eV": {"r²SCAN+rVV10": -1.18, "rev-vdW-DF2": -0.85, "optB88-vdW": -1.15, "spread": "0.33 eV (28%)"}, "desorption_barrier_of_the_by_product_eV": "The products lie under 0.1 eV higher apart than where the path ended, which may be a strained state.", "vibrations": "calculated", "log10_prefactor_per_second_at_250_C": 10.2, "notes_on_the_results": {"doubts": ["One of its bonds parts where no saddle was located, so its saddle is that of another stage."]}}, "log10_rate_of_the_fastest_reaction_per_site_per_second": {"r²SCAN+rVV10": [-3.7, -4.2, -4.4], "rev-vdW-DF2": [-7.4, -7.1, -6.9], "optB88-vdW": [-1.4, -2.2, -2.8], "spread": [6.0, 4.9, 4.1]}}, "HfO₂": {"cell": "2.39 nm², 210 atoms before the gas, 1×1 k-points and 540 eV", "whole_molecule": {"held_by": "2 bonds between its Hf and the face's O, 1 bond between its O and the face's Hf and 3 hydrogen bonds between its O and the face's H", "shortest_distances_Å": {"its Hf to the face's O": 2.16, "its O to the face's Hf": 2.27, "its O to the face's H": 1.61}, "its_most_stretched_bond": "Hf–O, by 17%", "bader_charge_of_the_bound_molecule_e": 0.02, "binding_energy_eV": {"r²SCAN+rVV10": -2.5, "rev-vdW-DF2": -1.85, "optB88-vdW": -2.44, "HSE06-D3(BJ)": -2.52, "ωB97M-V": -2.71, "spread": "0.86 eV (34%)"}, "vibrations": "calculated", "desorption": {"log10_prefactor_per_second_at_250_C": 25.4, "log10_rate_constant_per_second": {"r²SCAN+rVV10": [-3.1, 2.4, 6.1], "rev-vdW-DF2": [4.8, 8.7, 11.4], "optB88-vdW": [-2.4, 3.0, 6.5], "HSE06-D3(BJ)": [-3.2, 2.3, 6.0], "ωB97M-V": [-5.5, 0.4, 4.4], "spread": [10.3, 8.3, 7.0]}}}, "fastest_reaction_by_r²SCAN+rVV10_at_250_C": {"equation": "O–H* + Hf(OtBu)₄ → O–Hf(OtBu)₃* + tBuOH", "sort": "exchange of its OtBu with the face's O–H", "lengths_at_its_top_Å": {"O–H, parting": 1.21, "H–O, forming": 1.22, "Hf–O, forming": 2.18}, "barrier_eV": {"r²SCAN+rVV10": 0.43, "rev-vdW-DF2": 0.34, "optB88-vdW": 0.39, "HSE06-D3(BJ)": 0.38, "ωB97M-V": 0.58, "spread": "0.24 eV (56%)"}, "top_eV": {"r²SCAN+rVV10": -2.08, "rev-vdW-DF2": -1.5, "optB88-vdW": -2.05, "HSE06-D3(BJ)": -2.13, "ωB97M-V": -2.12, "spread": "0.63 eV (30%)"}, "reaction_energy_with_the_by_product_in_the_gas_eV": {"r²SCAN+rVV10": -1.41, "rev-vdW-DF2": -1.07, "optB88-vdW": -1.36, "HSE06-D3(BJ)": -1.52, "ωB97M-V": -1.38, "spread": "0.45 eV (32%)"}, "desorption_barrier_of_the_by_product_eV": {"r²SCAN+rVV10": 0.82, "rev-vdW-DF2": 0.6, "optB88-vdW": 0.87, "HSE06-D3(BJ)": 0.81, "ωB97M-V": 0.93, "spread": "0.33 eV (40%)"}, "vibrations": "calculated", "log10_prefactor_per_second_at_250_C": 13.3, "notes_on_the_results": {"doubts": ["A neighbouring proton served, and at the path's end its group hasn't got the reacting group's own in return."]}}, "log10_rate_of_the_fastest_reaction_per_site_per_second": {"r²SCAN+rVV10": [4.1, 4.0, 4.0], "rev-vdW-DF2": [4.1, 4.0, 3.7], "optB88-vdW": [4.1, 4.0, 4.0], "HSE06-D3(BJ)": [4.1, 4.0, 4.0], "ωB97M-V": [4.1, 4.0, 4.0], "spread": [0.0, 0.0, 0.3]}, "other_reactions": [{"equation": "Hf(OtBu)₄ → Hf(OtBu)₃* + OtBu*", "doubts": ["Its top is the highest structure on the lowest way through all that DFT's search calculated, and may be no true saddle.", "Some of these results are doubtful; see the notes after them."], "r²SCAN+rVV10": {"top_eV": -1.57, "reaction_energy_eV": -1.97}, "notes_on_the_results": {"doubts": ["At 250 °C its product mostly falls back.", "Its reaction energy is that of a lower form of the product, to which no way was calculated."]}}]}}, "comparison": {"about": "These are calculated steps on ideal slabs, and no forecast of whether or where a film grows, even where the methods agree. A rule that we built on such steps called 22 of 50 published cases of selective deposition rightly (44%), where always saying “no selectivity” gets 25. What follows comes from the same states as the rates above. The precursor's uptake is how often an empty site gains it for at least a second. Where the bound molecule stays that long, every collision is assumed to count, less any that a calculated saddle before that state turns back. Otherwise it's the collisions times the chance of its likeliest reaction that leaves its central atom there. It has a range where a product can fall back or carry that atom off, or where the whole molecule, if it ignored its neighbours, would fill most sites but leaves within a second, as the further step that uses that state up takes a second or no time. Where r²SCAN+rVV10 has a by-product leave within that second, its calculated exit is the further step, and gives no range.", "log10_of_the_precursor's_uptake_on_NH-covered TiN_over_that_on_HfO₂": {"r²SCAN+rVV10": [-7.8, -8.2, -8.4], "rev-vdW-DF2": [-11.5, -11.1, -10.6], "optB88-vdW": [-5.4, -6.3, -6.8], "spread": [6.1, 4.8, 3.8]}, "at_250_C": "By r²SCAN+rVV10, on NH-covered TiN the precursor is taken up by reacting (N–H* + Hf(OtBu)₄ → N–Hf(OtBu)₃* + tBuOH), at about 10^-4 s⁻¹. On NH-covered TiN part of that reaction's way has no calculated top, so the rate may be too high. On HfO₂ the precursor is taken up by reacting (O–H* + Hf(OtBu)₄ → O–Hf(OtBu)₃* + tBuOH), at about 10^4 s⁻¹. Its calculated uptake is at least tenfold faster on HfO₂ by all 3 methods."}, "run_times": {"about": "Measured hours of all the calculations that this pair draws on, most of which other records share. A card is a GPU.", "programs": ["dft", "dft", "PET-MAD-S 1.6.0", "dft-python", "simple-dftd3 1.7"], "r²SCAN+rVV10": {"core_hours": 3046.17}, "rev-vdW-DF2": {"core_hours": 75.87}, "optB88-vdW": {"core_hours": 153.31}, "HSE06-D3(BJ)": {"core_hours": 0.1, "card_hours": 0.17}, "ωB97M-V": {"core_hours": 0.22, "card_hours": 0.57}, "searches, and other runs": {"core_hours": 529.0, "card_hours": 0.13}}}